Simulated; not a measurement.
{"formula": "K2Pd(SeO4)2", "space_group": "P-1", "property": "spin–orbit splittings at the band edges", "method": {"name": "r²SCAN with spin–orbit coupling", "program": "dft", "known_error": "In our tests on 11 semiconductors with no atom heavier than tellurium, r²SCAN's split-off energies were typically 5% under the measured ones (in Carrier and Wei, arXiv:cond-mat/0403409), while its gaps are usually too narrow, and its spin splittings have had only one test against measurement (Sakano et al., arXiv:1205.3005)."}, "notes": ["The bands, and so the gap, were made self-consistent with spin–orbit coupling, with no atom moved.", "The crystal has an inversion, which with time reversal keeps every level twofold, so no band's spins are split.", "Coordinates of k are in the reciprocal axes of the conventional cell.", "The remaining notes are on the crystal's structure and ground state.", "In our tests on compounds of Rh, Ir, Pd, Pt or Au with oxygen or a halogen, the gap in r²SCAN was typically 30 to 50% narrower than HSE06's, which may itself be too wide."], "caution": "The crystal's structure or ground state is in some doubt; see the notes after the results.", "values": {"r²SCAN_gap_without_the_coupling_eV": 2.19, "r²SCAN_gap_with_the_coupling_eV": 2.13, "valence_top_at": "near k = (0.5, 0.08, 0.5)", "conduction_bottom_at": "near k = (0.48, 0.46, −0.08)", "valence_spin_splitting_meV": 0, "valence_spin_splitting_coefficient_α_eV_Å": 0, "conduction_spin_splitting_meV": 0, "conduction_spin_splitting_coefficient_α_eV_Å": 0}, "structure": {"cell": {"a": 5.039, "b": 6.915, "c": 7.566, "alpha": 73.83, "beta": 84.11, "gamma": 71.35}, "sites": [["K", "2i", 0.312, 0.3082, 0.3014], ["Pd", "1a", 0, 0, 0], ["Se", "2i", 0.4063, 0.2641, 0.7915], ["O", "2i", 0.2359, 0.1892, 0.9907], ["O", "2i", 0.2856, 0.7364, 0.1391], ["O", "2i", 0.2543, 0.5105, 0.689], ["O", "2i", 0.4402, 0.1065, 0.6615]], "relaxed_in": "r²SCAN", "starting_structure": "a calculated one from the Open Quantum Materials Database"}, "ground_state": {"method": "r²SCAN", "program": "dft", "energy_above_hull_meV_per_atom": 0, "magnetic_order": "none"}, "notes_on_the_results": {"notes": ["Without the coupling, neither edge is a threefold level that lies clear of the other bands, so no split-off energy is given.", "The remaining notes are on the crystal's structure and ground state.", "The crystal's relaxation moved far from the starting structure."]}, "run_times": {"this_property": ["r²SCAN+SOC single point with band energies (13 atoms, 48 k-points, with a search for the band edges over many further k-points): 10 s on 16 vCPUs (AMD EPYC)."]}}